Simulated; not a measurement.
{"formula": "C3H10Cu2N14", "space_group": "P-1", "property": "band gap and magnetic moments under pressure", "method": {"name": "r²SCAN+rVV10, from cells of slightly less and more volume with the shape and atoms relaxed, at 0 K", "program": "dft", "known_error": "In our tests of r²SCAN on nine mostly stiff crystals without moments, the gap's dE/d ln V was on average 1.0 eV from the measured one and its dE/dP 7 meV per GPa, though a soft crystal's error per GPa can be many times that, and those tests say nothing of a magnet's slopes."}, "notes": ["Its molecules, chains or layers are only weakly bound to one another, so the modulus, and any slope per GPa, is rough.", "The remaining notes are on the crystal's structure and ground state.", "r²SCAN makes azides too stable beside N₂. So an azide can seem stable though the real one would release energy by giving off N₂.", "Without a U, the gap in r²SCAN+rVV10 of a compound with moments on an open d shell can be several times too narrow.", "r²SCAN+rVV10 can choose the wrong magnetic order, or give one to a crystal that really has none."], "caution": "Some of these results are doubtful; see the notes after them.", "values": {"gap_slope_with_pressure_meV_per_GPa": -2.1, "gap_slope_with_log_volume_eV": 0.04, "least_direct_gap_slope_with_log_volume_eV": 0.02, "log_moment_slope_with_log_volume": 0.05, "hydrostatic_bulk_modulus_GPa": 17.7}, "structure": {"cell": {"a": 7.387, "b": 8.107, "c": 9.778, "alpha": 91.55, "beta": 92.94, "gamma": 98.61}, "sites": [["Cu", "2i", 0.1951, 0.4273, 0.4731], ["Cu", "2i", 0.22, 0.7188, 0.6847], ["C", "2i", 0.1185, 0.9838, 0.8461], ["C", "2i", 0.1853, 0.6461, 0.9748], ["C", "2i", 0.2902, 0.936, 0.9152], ["N", "2i", 0.1168, 0.6612, 0.4891], ["N", "2i", 0.1126, 0.9306, 0.6998], ["N", "2i", 0.1543, 0.4283, 0.2754], ["N", "2i", 0.1515, 0.7554, 0.3964], ["N", "2i", 0.1804, 0.8416, 0.3071], ["N", "2i", 0.2336, 0.3495, 0.2], ["N", "2i", 0.2577, 0.1991, 0.4818], ["N", "2i", 0.299, 0.4975, 0.6599], ["N", "2i", 0.3035, 0.2753, 0.1205], ["N", "2i", 0.2965, 0.7573, 0.8844], ["N", "2i", 0.3706, 0.4104, 0.738], ["N", "2i", 0.3937, 0.1663, 0.433], ["N", "2i", 0.4393, 0.3261, 0.8097], ["N", "2i", 0.4778, 0.8738, 0.6127], ["H", "2i", -0.0178, 0.9178, 0.6568], ["H", "2i", -0.0049, 0.9203, 0.8897], ["H", "2i", 0.0437, 0.6688, 0.9661], ["H", "2i", 0.1187, 0.1181, 0.8588], ["H", "2i", 0.19, 0.0182, 0.6452], ["H", "2i", 0.1897, 0.5167, 0.944], ["H", "2i", 0.2374, 0.6681, 0.0813], ["H", "2i", 0.2945, 0.9615, 0.0258], ["H", "2i", 0.4103, 0.0081, 0.8734], ["H", "2i", 0.43, 0.7372, 0.8955]], "relaxed_in": "r²SCAN+rVV10", "starting_structure": "a measured one from the Crystallography Open Database"}, "ground_state": {"method": "r²SCAN+rVV10", "program": "dft", "energy_above_hull_meV_per_atom": 357, "band_gap_eV": 1.02, "magnetic_order": "antiferromagnetic"}, "notes_on_the_results": {"notes": ["With 2% less and more volume (steps of 0.02 in ln V), and the shape and atoms relaxed, in the same magnetic order, the pressure changes by +0.39 and −0.32 GPa, which is a bulk modulus of 17.7 GPa. Each 1% of volume changes a by 0.34%, b by 0.33% and c by 0.31%, and the angles too.", "The r²SCAN+rVV10 gap changes by −1 meV when squeezed and by +1 meV when stretched, so dE/d ln V is 0.04 eV and dE/dP is −2.1 meV per GPa.", "The least direct gap changes by 0 meV when squeezed and by 0 meV when stretched, so its dE/d ln V is 0.02 eV and its dE/dP is −0.9 meV per GPa.", "The integral of the spin density's size, which is 0.08 μB per atom, changes by −0.10% when squeezed and by +0.10% when stretched, so d ln m/d ln V is 0.05.", "A slope of under 1 eV in the volume is within the method's error, so even its sign is unsure.", "The remaining notes are on the crystal's structure and ground state.", "Its volume ends 6% smaller than in the measured structure from which it began. The calculation leaves out thermal and zero-point expansion."]}, "run_times": {"this_property": ["r²SCAN+rVV10 relaxation in a fixed cell, 11 runs (116 atoms, 45 k-points, spin-polarised): from 93 s (4 steps) to 6.0 min (11 steps) on 16 vCPUs, summing to 41 min.", "r²SCAN+rVV10 single point with band energies, 3 runs (116 atoms, 45 k-points, bands at 54 k-points, spin-polarised): 2.3 to 2.7 min each on 16 vCPUs (AMD EPYC), summing to 7.6 min.", "Together these used 13 vCPU-hours."]}}